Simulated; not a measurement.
{"formula": "DyAgZrS4", "space_group": "Imma", "property": "effective masses", "method": {"name": "r²SCAN without spin–orbit coupling or phonons, as the bare bands' conductivity masses, averaged over each edge's carriers at 300 K", "program": "Our DFT code and BoltzTraP2 26.3.1", "known_error": "We have no test with 4f electrons in the core, and in our tests against HSE06 with spin–orbit coupling, r²SCAN's mean masses were 8% off for the electrons of 12 semiconductors and 13% off for the holes of nine, which were mostly too light."}, "notes": ["A carrier's mass is the harmonic mean over directions.", "The distance to the next band is the least at one k-point, among the states within 0.1 eV of the edge.", "Real 4f levels, which are left out, can lie within the gap, and then take the place of a band edge.", "The remaining notes are on the crystal's structure and ground state.", "Dy is calculated as trivalent, with its 4f electrons held in the core, so their moment and levels are left out. Its PAW file is pslibrary's, regenerated with an added f projector that was set by agreement with VASP.", "r²SCAN puts Cu's and Ag's filled d levels too high, so such a compound's gap is typically 0.6 to 1.1 eV too narrow, and can close."], "values": {"electron_mass_mₑ": 0.44, "electron_masses_by_direction_mₑ": {"along b": 0.35, "along a": 0.37, "along c": 0.77}, "electron_density_of_states_mass_mₑ": 0.43, "effective_density_of_conduction_states_at_300_K_per_cm3": 7e+18, "conduction_bottom_at": "Γ", "distance_to_the_next_conduction_band_eV": 0.24, "hole_mass_mₑ": 0.57, "hole_masses_by_direction_mₑ": {"along a": 0.28, "along c": 0.8, "along b": 2.2}, "hole_density_of_states_mass_mₑ": 0.74, "effective_density_of_valence_states_at_300_K_per_cm3": 1.6e+19, "valence_top_at": "Γ", "distance_to_the_next_valence_band_eV": 0.09}, "structure": {"cell": {"a": 7.618, "b": 7.886, "c": 11.01}, "sites": [["Ag", "4e", 0, 0.25, 0.6281], ["Dy", "4a", 0, 0, 0], ["Zr", "4c", 0.25, 0.25, 0.25], ["S", "8h", 0, 0.0255, 0.2484], ["S", "8i", 0.2426, 0.25, 0.0178]], "relaxed_in": "r²SCAN", "starting_structure": "a calculated one from the Alexandria database"}, "ground_state": {"method": "r²SCAN", "program": "our DFT code", "energy_above_hull_meV_per_atom": 0, "magnetic_order_without_4f_moments": "none"}, "run_times": {"this_property": ["Our DFT code, r²SCAN single point with band energies, 6 runs (14 atoms, 72 k-points): from 10 s (bands at 260 k-points) to 39 s (bands at 320 k-points) on 16 vCPUs, summing to 2.1 min.", "BoltzTraP2, band interpolation and Boltzmann transport (14 atoms, 6 bands, 590 irreducible k-points): 13 s on 4 vCPUs (AMD EPYC).", "Together these used 35 vCPU-minutes."]}}